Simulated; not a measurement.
{"material": "amorphous Si₄₂N₃₅H₂₃ at 2.465 g/cm³", "nominal_atomic_percent": {"H": 23.0, "N": 35.0, "Si": 42.0}, "how_its_cells_were_made": "Learned potentials (NEPs) cooled 6 melts of about 117 atoms (starting temperature 3400 to 4000 K) at 7.3 to 130 K/ps, at the stated density. Of several coolings of each, the amorphous one of lowest energy was annealed by the learned potential PET-MAD. The amorphous ones were 4 from NEP89 and 2 from the NEP fitted to PBEsol. VASP, in r²SCAN+rVV10 without spin, then relaxed each glass's atoms at 0 K. Springs hindered gas molecules from forming while it was hot. The density is an input. So fast a quench leaves far more dangling bonds than a real film has, and the composition may really crystallise or unmix.", "cell": "Number 3 of 6. One cell's values scatter about the glass's.", "atoms_in_the_cell": {"H": 27, "N": 41, "Si": 50}, "structure": {"method": "A learned potential's quench, last relaxed in r²SCAN+rVV10 by our DFT code.", "cubic_cell_side_angstrom": 11.055, "positions_angstrom": {"H": [[0.36, 10.68, 6.72], [0.25, 1.33, 4.33], [0.5, 9.82, 4.18], [3.96, 4.11, 4.28], [5.94, 2.87, 6.45], [9.24, 0.4, 4.11], [1.98, 0.46, 5.91], [10.8, 3.25, 2.95], [8.5, 2.67, 5.18], [9.99, 0.23, 8.55], [10.62, 9.01, 7.47], [4.78, 8.56, 7.35], [6.63, 2.64, 8.61], [5.24, 4.09, 8.4], [3.24, 7.73, 1.19], [4.0, 4.23, 6.44], [5.66, 9.25, 9.2], [9.17, 1.98, 1.32], [6.67, 2.2, 2.8], [8.96, 4.7, 3.64], [3.61, 1.47, 7.26], [2.99, 4.53, 1.53], [2.51, 8.61, 7.3], [0.91, 9.71, 9.57], [5.24, 6.34, 8.15], [4.12, 9.24, 10.97], [10.84, 5.32, 1.62]], "N": [[6.66, 10.81, 4.24], [3.7, 6.96, 5.64], [10.76, 2.38, 10.4], [1.85, 5.51, 4.07], [4.14, 5.46, 10.46], [0.11, 6.78, 8.68], [1.97, 3.13, 5.77], [2.78, 10.87, 2.87], [9.61, 10.74, 0.2], [4.43, 1.62, 1.56], [1.4, 1.11, 8.64], [10.65, 4.81, 5.67], [9.2, 6.98, 6.69], [2.47, 8.21, 3.51], [0.7, 9.34, 1.64], [7.36, 0.34, 9.47], [4.52, 6.4, 3.04], [2.26, 2.59, 3.18], [8.68, 9.11, 5.18], [0.91, 7.13, 6.11], [10.69, 7.43, 3.71], [5.06, 9.11, 2.48], [8.25, 0.51, 6.57], [7.99, 8.81, 2.57], [2.62, 2.88, 10.56], [4.38, 9.61, 5.08], [0.48, 1.02, 1.73], [7.77, 9.08, 7.91], [2.44, 0.16, 0.05], [6.65, 2.55, 0.17], [4.72, 1.21, 9.71], [2.69, 6.14, 8.13], [3.34, 10.14, 8.68], [4.2, 1.31, 4.73], [7.59, 8.87, 10.78], [5.68, 0.06, 7.11], [1.4, 5.32, 10.58], [6.88, 0.01, 1.32], [0.94, 3.91, 8.3], [10.54, 2.13, 6.78], [6.49, 7.42, 5.9]], "Si": [[7.32, 5.75, 9.55], [8.42, 4.0, 8.12], [8.11, 8.01, 9.33], [5.39, 4.19, 6.92], [7.33, 10.77, 7.83], [8.79, 2.2, 6.57], [10.41, 9.16, 0.53], [2.83, 4.54, 0.07], [6.63, 5.66, 5.57], [9.05, 5.28, 6.35], [4.08, 6.51, 9.07], [10.31, 7.46, 10.06], [1.63, 10.81, 1.54], [5.71, 5.08, 3.35], [7.98, 8.17, 6.44], [0.6, 2.05, 3.09], [10.74, 7.57, 7.23], [6.37, 1.76, 9.74], [3.57, 1.5, 11.05], [2.49, 3.91, 4.29], [11.05, 0.72, 7.64], [7.85, 10.56, 10.96], [8.27, 10.78, 4.98], [4.91, 8.15, 5.95], [6.62, 9.91, 2.66], [3.15, 6.7, 4.02], [6.19, 1.61, 1.54], [2.46, 7.24, 6.81], [3.51, 1.39, 3.06], [0.48, 3.54, 6.63], [5.3, 11.05, 5.31], [1.2, 2.62, 9.52], [8.06, 5.89, 3.62], [4.28, 8.85, 9.55], [8.95, 7.99, 3.84], [1.28, 5.53, 8.87], [4.63, 7.57, 1.7], [9.66, 3.74, 10.12], [3.65, 9.48, 3.49], [4.41, 0.32, 8.26], [1.96, 10.76, 9.5], [7.68, 3.99, 0.09], [7.43, 5.77, 1.43], [0.81, 8.68, 3.28], [2.86, 1.63, 5.84], [10.26, 1.27, 0.61], [8.37, 7.96, 1.05], [0.39, 6.16, 4.8], [5.6, 6.26, 0.06], [10.82, 5.51, 0.15]]}}, "density": {"method": "It's an input.", "g_per_cm3": 2.47}, "pressure": {"method": "The static pressure at that density, in r²SCAN+rVV10 by our DFT code.", "known_error": "It was within 1.5 GPa of VASP's in 19 films. It depends on the quench, and isn't a prediction of a deposited film's stress.", "gpa": -1.8}, "thermal_conductivity": {"method": "Calculated by the harmonic theory of Allen and Feldman, in r²SCAN+rVV10 without spin, by our plane-wave PAW DFT code. That relaxed the cell's atoms again at its volume, to 0.003 eV/Å, and found its force constants by perturbation theory, at 500 eV and the k-point (¼, ¼, ¼). They were interpolated to 4×4×4 wavevectors. The long-ranged forces of the Born charges are left out in this cell, and the levels there are smeared by 0.05 eV. A mode's diffusivity sums its couplings to the others by the heat flux, and we gave that sum's delta function a Gaussian's standard deviation of 1.7 meV, which is four spacings of the lower half of the modes. The modes have Bose–Einstein statistics, and the structure is frozen at every temperature. Anharmonicity, the long free paths of sound waves, any electrons' heat and a film's interfaces are left out.", "known_error": "It failed its check, and can read far too low. For 17 films of silicon nitride, silicon and carbon at room temperature, it gave a median 0.7 of the measured value, and 0.4 to 1.0 for eight in ten. It told them apart no better than one constant does. Hydrogenated silicon came out at a third of the measured value, and a bulk diamond-like carbon at under a tenth. Three carbon films read 0.8 to 1.5 at room temperature, and 0.4 to 0.9 at 100 K.", "cautions": ["Some of these results are doubtful; see the notes after them."], "at_300_k_w_per_m_k": 0.891, "along_x_y_and_z_at_300_k_w_per_m_k": [0.951, 0.85, 0.873], "by_temperature_w_per_m_k": {"100 K": 0.387, "150 K": 0.581, "200 K": 0.719, "250 K": 0.818, "300 K": 0.891, "400 K": 0.987, "500 K": 1.04, "600 K": 1.08}, "notes_on_the_results": {"cautions": ["In this cell, halving or doubling the Gaussian changes the value at 100 K by 12%.", "Its response to a field was very uneven, or off by over 10% by the program's estimate, so it was run again without the field."]}}, "run_times": ["r²SCAN+rVV10 relaxation, perturbation theory with a field and Allen–Feldman sums in our DFT code (118 atoms): 824 s on 16 vCPUs (AMD EPYC).", "r²SCAN+rVV10 relaxation, perturbation theory and Allen–Feldman sums in our DFT code (118 atoms): 669 s on 16 vCPUs (AMD EPYC)."]}